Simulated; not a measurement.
{"formula": "SrAs2", "space_group": "Imma", "property": "band gap", "method": {"name": "HSE06, without phonons or spin–orbit coupling", "program": "dft", "known_error": "In our tests HSE06 closed several narrow gaps, of up to 0.3 eV, and an optical one of 0.75 eV. A zero can also be false where the real crystal has a lower symmetry."}, "caution": "The crystal's structure or ground state is in some doubt; see the notes after the results.", "values": {"band_gap_eV": 0.0}, "structure": {"cell": {"a": 4.194, "b": 4.679, "c": 16.025}, "sites": [["Sr", "4e", 0, 0.25, 0.1281], ["As", "4e", 0, 0.25, 0.5297], ["As", "4e", 0, 0.25, 0.6841]], "relaxed_in": "r²SCAN+rVV10", "starting_structure": "a calculated one from the Alexandria database"}, "ground_state": {"method": "r²SCAN+rVV10", "program": "dft", "energy_above_hull_meV_per_atom": 112, "band_gap_eV": 0.0, "magnetic_order": "none"}, "notes_on_the_results": {"notes": ["The remaining notes are on the crystal's structure and ground state.", "Another structure of this formula, one built by analogy with a form of SrSb₂, in space group P2_1/m, lies 86 meV per atom below the crystal."]}, "run_times": {"this_property": ["HSE06 single point with band energies (6 atoms, 144 k-points, bands at 8 k-points): 16 s on 16 vCPUs (AMD EPYC)."]}}